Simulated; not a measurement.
{"formula": "Gd2O3", "space_group": "Ia-3", "property": "Raman spectrum", "method": {"name": "harmonic modes at Γ, from force constants by displacements in r²SCAN, and Raman tensors by perturbation theory in PBEsol, with Placzek's formula for a powder's areas at 532 nm and 300 K, off resonance", "program": "The DFT code, with our own scripts for the modes, their symmetries and their areas", "known_error": "In our tests on 11 magnets with a gap, ten of them with a U, half of 62 measured Raman lines were met within 1.2%, and nine in ten within 3.8%."}, "notes": ["Strongest means of largest area. Widths aren't calculated, and a narrow line may stand taller.", "At third order the DFT code takes a magnet only in a GGA without a U, whose gap is usually far too narrow, and the response may then be several times too large. So the lines' areas, the permittivity and any longitudinal frequency are unsettled, and nothing that rests on them counts as a value.", "The magnetic order has less symmetry than the atoms, and the modes are averaged over its domains, so any splitting that it causes is left out.", "Scattering by magnons is left out.", "The remaining notes are on the crystal's structure and ground state.", "The gap in r²SCAN is typically 20 to 30% too narrow, by our tests.", "r²SCAN can choose the wrong magnetic order, or give one to a crystal that really has none."], "caution": "Some of these results are doubtful; see the notes after them.", "structure": {"cell": {"a": 10.801}, "sites": [["Gd", "8a", 0, 0, 0], ["Gd", "24d", 0.2814, 0, 0.25], ["O", "48e", 0.0993, 0.1408, 0.6293]], "relaxed_in": "r²SCAN", "starting_structure": "a measured one from the Crystallography Open Database"}, "values": {"lines_allowed_by_symmetry": 22, "strongest_line_cm-1": null, "strongest_line_percent_of_area": null, "strongest_line_efficiency_1e-9_per_cm_per_sr": null, "total_efficiency_1e-9_per_cm_per_sr": null, "lines": [{"frequency_cm-1": 95, "symmetry": "Tg", "area_percent_of_strongest": null, "kinetic_energy_and_motion": "Gd 95%"}, {"frequency_cm-1": 116, "symmetry": "Ag", "area_percent_of_strongest": null, "kinetic_energy_and_motion": "Gd 95%"}, {"frequency_cm-1": 308, "symmetry": "Eg", "area_percent_of_strongest": null, "kinetic_energy_and_motion": "O 99%; stretches Gd–O"}, {"frequency_cm-1": 356, "symmetry": "Tg", "area_percent_of_strongest": null, "kinetic_energy_and_motion": "O 96%; stretches Gd–O"}, {"frequency_cm-1": 358, "symmetry": "Eg", "area_percent_of_strongest": null, "kinetic_energy_and_motion": "O 97%; stretches Gd–O"}, {"frequency_cm-1": 367, "symmetry": "Tg", "area_percent_of_strongest": null, "kinetic_energy_and_motion": "O 97%; stretches Gd–O"}, {"frequency_cm-1": 405, "symmetry": "Tg", "area_percent_of_strongest": null, "kinetic_energy_and_motion": "O 98%; stretches Gd–O"}, {"frequency_cm-1": 434, "symmetry": "Tg", "area_percent_of_strongest": null, "kinetic_energy_and_motion": "O 99%; stretches Gd–O"}, {"frequency_cm-1": 567, "symmetry": "Tg", "area_percent_of_strongest": null, "kinetic_energy_and_motion": "O 98%; stretches Gd–O"}], "other_lines_cm-1": [98, 134, 145, 174, 179, 292, 297, 325], "optical_modes_by_where_symmetry_allows_them": {"Raman": "4Ag + 4Eg + 14Tg", "infrared": "16Tu", "neither Raman nor infrared": "5Au + 5Eu"}, "mean_electronic_permittivity_in_PBEsol": null}, "measured": ["The measured highest Raman-active phonon that isn't an LO mode is 569 cm⁻¹, at room temperature, by Raman scattering, on a powder (Abrashev et al., Journal of Applied Physics, 2014).", "A measured frequency includes anharmonicity, which a harmonic one leaves out, and a mode that the measurement doesn't see can lie higher."], "ground_state": {"method": "r²SCAN", "program": "dft", "energy_above_hull_meV_per_atom": 0, "magnetic_order": "ferrimagnetic", "kind_of_order_is_decided_in_this_method": false}, "notes_on_the_results": {"notes": ["Of the 22 lines, 9 are described in full, and 5 of the highest aren't listed at all.", "By the unsettled areas, the line of largest area, at 356 cm⁻¹ and of symmetry Tg, has an efficiency of 393 × 10⁻⁹ per cm and steradian, and 70% of the area of all the lines. Together, they have 564 in the same unit.", "A separate calculation of its harmonic spectrum, by frozen waves, found no imaginary mode at its own wavevectors.", "The remaining notes are on the crystal's structure and ground state.", "The magnetic order is undecided, since the lowest states are too close to rank with confidence. Its opposed Gd moments are equal, as in an antiferromagnet, and it counts as ferrimagnetic only because no symmetry relates their sites."]}, "run_times": {"this_property": ["r²SCAN finite-difference Γ-point phonons with their ground state (40 atoms, 3×3×3 k-mesh, spin-polarised): 30 min on 16 vCPUs (AMD EPYC).", "PBEsol single point, 3 runs (40 atoms, spin-polarised): from 23 s (3×3×3 k-mesh) to 93 s (4×4×4 k-mesh) on 16 vCPUs, summing to 2.8 min.", "PBEsol DFPT Raman tensors and χ⁽²⁾ with their ground state (40 atoms, 2×2×2 k-mesh, 4×4×4 k-mesh for the field's response in a reduced basis, spin-polarised): 59 min on 32 vCPUs (AMD EPYC).", "PBEsol single point with band energies, 2 runs (40 atoms, 4×4×4 k-mesh, spin-polarised): 2.1 min (bands at 22 k-points) and 2.5 min (bands at 65 k-points) on 16 vCPUs (AMD EPYC).", "Together these used 41 vCPU-hours."]}}